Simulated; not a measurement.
{"formula": "Ra2YO3Cl", "space_group": "P4/nmm", "property": "electric field gradients and quadrupole couplings", "method": {"name": "r²SCAN", "program": "dft", "known_error": "In our tests on 74 crystals, 83 quadrupole couplings of various elements lay typically 10% from the measured ones, and within 25% four times in five, though small ones can be far off."}, "notes": ["The gradients are for atoms at rest. Vzz is the tensor's principal value of largest size. A coupling is the size of eQVzz/h, for the isotope's tabulated quadrupole moment Q (Stone, IAEA, INDC(NDS)-0833, 2021). A site's number counts its element's sites in the structure's order.", "We haven't compared a gradient at Ra1 and Ra2 with measurement, so the known error doesn't cover it.", "The values leave out spin–orbit coupling.", "The remaining notes are on the crystal's structure and ground state.", "Nearly all the compounds of Ra from which the hull is built are copies of like elements' compounds, so a missing competing phase is likelier than usual.", "The gap in r²SCAN is typically 20 to 30% too narrow, by our tests."], "values": {"sites": {"Ra1": {"Vzz_1e21_V_per_m2": -23.3, "asymmetry": 0.0}, "Ra2": {"Vzz_1e21_V_per_m2": 0.41, "asymmetry": 0.0}, "Y": {"Vzz_1e21_V_per_m2": 11.6, "asymmetry": 0.0}, "O1": {"Vzz_1e21_V_per_m2": -3.73, "asymmetry": 0.0, "isotope": "17O", "quadrupole_coupling_size_MHz": 2.31, "highest_NQR_line_MHz": 0.693}, "O2": {"Vzz_1e21_V_per_m2": -2.14, "asymmetry": 0.66, "isotope": "17O", "quadrupole_coupling_size_MHz": 1.33, "highest_NQR_line_MHz": 0.371}, "Cl": {"Vzz_1e21_V_per_m2": 1.16, "asymmetry": 0.0, "Vzz_axis": "along c (along its bonds to Ra and Y)", "isotope": "35Cl", "quadrupole_coupling_size_MHz": 2.29, "highest_NQR_line_MHz": 1.14}}}, "structure": {"origin_choice": 2, "cell": {"a": 4.453, "c": 15.28}, "sites": [["Ra", "2c", 0.25, 0.25, 0.0953], ["Ra", "2c", 0.25, 0.25, 0.3532], ["Y", "2c", 0.25, 0.25, 0.7822], ["O", "2c", 0.25, 0.25, 0.9225], ["O", "4f", 0.75, 0.25, 0.2395], ["Cl", "2c", 0.25, 0.25, 0.5773]], "relaxed_in": "r²SCAN", "starting_structure": "a guess, made by putting other elements into another crystal's structure, with its cell estimated from like compounds, by learned potentials and a fit to DFT's volumes"}, "ground_state": {"method": "r²SCAN", "program": "dft", "energy_above_hull_meV_per_atom": 0, "magnetic_order": "none"}, "notes_on_the_results": {"notes": ["By Löwdin's projections, Cl's p orbital along the axis of Vzz holds 1.81 electrons, and the two across it 1.82 each on average. These counts move charge from anions to cations, so they compare only between sites with like neighbours, and to about 0.03 electron. In our tests an imbalance of under 0.2 electron followed the gradient poorly."]}, "run_times": {"this_property": ["r²SCAN single point with electric field gradients (14 atoms, 144 k-points): 31 s on 4 vCPUs (Intel Xeon).", "r²SCAN single point (14 atoms, 144 k-points): 39 s on 4 vCPUs (Intel Xeon).", "Together these used 4.7 vCPU-minutes."]}}